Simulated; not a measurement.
{"formula": "KLuW2O8", "space_group": "C2/c", "property": "relaxed structure and ground state", "method": {"name": "BLYP", "program": "dft", "in_general": "The crystal is relaxed with density functional theory in a plane-wave PAW code, using BLYP, a GGA functional, with spin. DFT starts from a learned potential's guess (PET-MAD or PET-OMat) where that lies near the starting structure, and from the starting structure too where the guess goes far. A few collinear magnetic orders are tried wherever a moment survives, and the relaxation keeps the starting symmetry unless such an order lowers it. All this is at 0 K, for perfectly ordered crystals, without zero-point energy, spin–orbit coupling, a Hubbard U or long-range dispersion forces."}, "values": {"volume_Å3_per_atom": 13.89, "density_g_per_cm3": 7.07, "formation_energy_eV_per_atom": -2.69, "band_gap_eV": 3.44, "least_direct_gap_eV": 3.5, "magnetic_order": "none"}, "structure": {"cell": {"a": 11.096, "b": 10.464, "c": 7.694, "beta": 131.71}, "sites": [["K", "4e", 0, 0.2051, 0.25], ["Lu", "4e", 0, 0.7761, 0.25], ["W", "8f", 0.1967, 0.4965, 0.2332], ["O", "8f", 0.0152, 0.3906, 0.9576], ["O", "8f", 0.1392, 0.0966, 0.701], ["O", "8f", 0.1916, 0.4255, 0.4419], ["O", "8f", 0.2051, 0.1476, 0.1139]], "relaxed_in": "BLYP", "starting_structure": "a measured one from the Crystallography Open Database", "before_relaxation": {"space_group": "C2/c", "cell": {"a": 10.591, "b": 10.245, "c": 7.5, "beta": 130.73}, "sites": [["K", "4e", 0, 0.201, 0.25], ["Lu", "4e", 0, 0.7718, 0.25], ["W", "8f", 0.1971, 0.4999, 0.2356], ["O", "8f", 0.0233, 0.3894, 0.9686], ["O", "8f", 0.1266, 0.083, 0.6891], ["O", "8f", 0.1901, 0.4232, 0.4421], ["O", "8f", 0.2212, 0.1588, 0.1218]]}}, "measured": ["Measured at an unlisted temperature: a = 10.591 Å, b = 10.245 Å, c = 7.500 Å and β = 130.73° (Wang et al., Crystal Growth & Design, 2005; COD 4505086). The relaxed volume is 8.1% larger. In the measured cell, the relaxed fractional coordinates put every atom within 0.18 Å of its measured place."], "notes_on_the_results": {"notes": ["Relaxed KLuW₂O₈: space group C2/c, 24 atoms in the primitive cell, 13.89 Å³ per atom, 7.07 g/cm³", "Neighbours: K has 10 O at 2.80 to 3.13 Å [2 more O at 3.64 Å]. Lu has 8 O (6 at 2.25 to 2.29 and 2 at 3.01 Å). W has 6 O at 1.80 to 2.35 Å [WO₆ octahedron, uneven bonds, angles 73 to 103°]. O1 has 2 W at 2.02 and 2.12 Å, 1 Lu at 2.29 Å and 1 K at 3.06 Å. O2 has 1 W at 1.82 Å, 1 Lu at 2.25 Å and 1 K at 2.93 Å. O3 has 2 W at 1.80 and 2.35 Å (135° apart) and 2 K at 2.80 and 2.90 Å. O4 has 1 W at 1.83 Å, 2 Lu at 2.28 and 3.01 Å and 1 K at 3.13 Å. The shortest W–W distance is 3.33 Å, Lu–W 3.70 Å, K–W 3.71 Å and K–Lu 3.85 Å.", "Formation energy: −2.690 eV per atom, from bcc K (space group Im-3m), hcp Lu (space group P6_3/mmc), bcc W (space group Im-3m) and O₂ molecules.", "Magnetism: no moments survive from a start with parallel spins.", "Band gap (BLYP): 3.44 eV, indirect, from a point near k = (0.81, 0, −0.74) to Γ. The least direct gap is 3.50 eV, at the zone-boundary point k = (0, 1, 0). Here k is in the reciprocal axes of the conventional cell."]}, "run_times": {"this_calculation": ["BLYP single point (24 atoms, 3×3×3 k-mesh, spin-polarised): 12 s on 4 vCPUs (AMD EPYC).", "BLYP single point (24 atoms, 5×5×5 k-mesh): 10 s on 16 vCPUs (Intel Xeon).", "BLYP relaxation (24 atoms, 3×3×3 k-mesh, 8 steps): 15 s on 4 vCPUs (AMD EPYC).", "BLYP single point with band energies (24 atoms, 3×3×3 k-mesh, bands at 74 k-points): 9 s on 16 vCPUs (AMD EPYC).", "BLYP single point with band energies (24 atoms, 3×3×3 k-mesh, bands at 21 k-points): 11 s on 4 vCPUs (AMD EPYC).", "Together these used 7.6 vCPU-minutes."]}}